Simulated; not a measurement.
{"formula": "WRuIr2", "space_group": "Ama2", "property": "electric field gradients and quadrupole couplings", "method": {"name": "r²SCAN", "program": "dft", "known_error": "These runs use's own PAW data, which differ from the ground state's."}, "notes": ["The gradients are for atoms at rest. Vzz is the tensor's principal value of largest size. A coupling is the size of eQVzz/h, for the isotope's tabulated quadrupole moment Q (Stone, IAEA, INDC(NDS)-0833, 2021). A site's number counts its element's sites in the structure's order.", "Spin–orbit coupling is left out, which can move the gradients at and beside W and Ir. In our tests it moved some heavy elements' by next to nothing, and Bi's in Bi₂Se₃ by over half.", "We haven't compared a gradient at W with measurement, so the known error doesn't cover it."], "caution": "Some of these results are doubtful; see the notes after them.", "structure": {"cell": {"a": 4.373, "b": 9.494, "c": 5.502}, "sites": [["W", "4b", 0.25, 0.1652, 0], ["Ru", "4b", 0.25, 0.4176, 0.2528], ["Ir", "4b", 0.25, 0.1664, 0.5031], ["Ir", "4b", 0.25, 0.4172, 0.7539]], "relaxed_in": "r²SCAN", "starting_structure": "a calculated one from the Open Quantum Materials Database"}, "values": {"sites": {"W": {"Vzz_1e21_V_per_m2": -7.53, "asymmetry": 0.19}, "Ru": {"Vzz_1e21_V_per_m2": -4.74, "asymmetry": 0.04, "isotope": "101Ru", "quadrupole_coupling_size_MHz": 52.7, "highest_NQR_line_MHz": 15.8}, "Ir1": {"Vzz_1e21_V_per_m2": -8.58, "asymmetry": 0.32, "Vzz_axis": "along a", "isotope": "191Ir", "quadrupole_coupling_size_MHz": 169, "highest_NQR_line_MHz": 86.1}, "Ir2": {"Vzz_1e21_V_per_m2": -7.24, "asymmetry": 0.51, "Vzz_axis": "along a", "isotope": "191Ir", "quadrupole_coupling_size_MHz": 143, "highest_NQR_line_MHz": 74.5}}}, "ground_state": {"method": "r²SCAN", "program": "dft", "energy_above_hull_meV_per_atom": 16, "magnetic_order": "none"}, "notes_on_the_results": {"notes": ["By Löwdin's projections in the DFT code, Ir1's d orbitals hold 7.85 electrons, and dxy + dx²−y² − (dxz + dyz)/2 − dz² is 0.00, with z along the axis of Vzz; Ir2's d orbitals hold 7.85 electrons, and dxy + dx²−y² − (dxz + dyz)/2 − dz² is +0.02, with z along the axis of Vzz. These counts move charge from anions to cations, so they compare only between sites with like neighbours, and to about 0.03 electron. A positive imbalance makes Vzz more positive, but uneven p orbitals, which aren't counted, often outweigh it.", "The gradient at Ir1 and Ir2 is less sure than the known error says.", "At W and Ru, a coarser mesh of k-points may change the gradient by up to a quarter, or by 0.04 × 10²¹ V/m² where it is small.", "The remaining notes are on the crystal's structure and ground state.", "The crystal lies 16 meV per atom above another structure of this formula, one built by analogy with a form of WOsIr₂, in space group Cmcm."]}, "run_times": {"this_property": ["r²SCAN single point with electric field gradients (8 atoms, 3,744 k-points): 4.6 min on 4 vCPUs (Intel Xeon).", "r²SCAN single point with electric field gradients on a coarser k-mesh as a check (8 atoms, 1,728 k-points): 2.0 min on 4 vCPUs (Intel Xeon).", "r²SCAN single point (8 atoms, 768 k-points): 79 s on 4 vCPUs (Intel Xeon).", "Together these used 32 vCPU-minutes."]}}